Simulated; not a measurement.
{"formula": "C13H10BF2N3", "space_group": "Cc", "property": "relaxed structure and formation energy", "method": {"name": "r²SCAN+rVV10", "program": "dft", "known_error": "On molecular and organic crystals with hydrogen in our tests, none with a Hubbard U, it put 14 formation energies 0.1 eV per atom below their measured enthalpies, and made volumes 5% too small, on average. Its competing phases and elements may have used any of our builds. Put on one zero, their energies agreed within 0.13 meV per atom in nine of ten, but about one magnetic run in fifty ended in another state."}, "notes": ["The hull is built from a list of measured and predicted phases of these elements, in the same method. Most of those were relaxed by a learned potential and then loosely by DFT, which in a few left the potential's cell as it was.", "The formation energy leaves out zero-point energy, which matters with so much hydrogen, and in our tests those of compounds rich in N–H bonds lay 0.06 to 0.19 eV per atom below their measured enthalpies.", "The cohesive energy is relative to free atoms, and not to free molecules.", "An organic compound can lie far above the hull and still keep, since its bonds change only over high barriers.", "The groups are judged by their atoms' distances, and leave out bonds to metals.", "A label such as C1 counts that element's sites, in the structure's order.", "The formation energy is relative to graphite, H₂ molecules, α-rhombohedral B, N₂ molecules and F₂ molecules.", "Our list of phases has no other structure of this formula, so none was compared."], "caution": "Some of these results are doubtful; see the notes after them.", "values": {"formation_energy_eV_per_atom": -0.301, "energy_above_hull_meV_per_atom": 216, "cohesive_energy_eV_per_atom": 5.34, "band_gap_eV": 1.86, "gap_is_direct": false, "least_direct_gap_eV": 1.9, "density_g_per_cm3": 1.55, "volume_Å3_per_atom": 9.47, "magnetic_order": "none", "covalent_groups_of_non_metals_per_formula_unit": {"C13H10BF2N3": 1}, "dimensions_of_bonding": 0, "is_polar": true, "nearest_neighbours_Å": {"H–N": 1.01, "C–H": 1.08, "C–N": 1.34, "C–C": 1.39, "B–F": 1.4}, "neighbours": {"C1, C8 and C11": "1 N at 1.38 to 1.39 Å and 2 C at 1.40 to 1.43 Å", "C2, C3, C6, C7, C9 and C10": "1 H at 1.08 Å and 2 C at 1.39 to 1.41 Å (C–C–C 107 to 108°)", "C4, C5 and C13": "1 H at 1.08 Å, 1 N at 1.34 to 1.35 Å and 1 C at 1.39 to 1.40 Å (N–C–C 108 to 110°)", "C12": "3 C (1 at 1.41, 1 at 1.42 and 1 at 1.43 Å)", "H1, H2, H3, H4, H6, H7, H8, H9 and H10": "1 C at 1.08 Å", "H5": "1 N at 1.01 Å, facing 1 F at 2.11 Å (N–H···F 128°)", "B": "2 F at 1.40 and 1.41 Å and 2 N at 1.53 Å", "N1 and N3": "2 C at 1.34 to 1.39 Å (108° apart) and 1 B at 1.53 Å", "N2": "1 H at 1.01 Å and 2 C at 1.35 and 1.38 Å (C–N–C 110°)", "F1 and F2": "1 B at 1.40 to 1.41 Å"}, "lowest_mixture_of_other_formulas": [{"formula": "C", "share_of_atoms": 0.431}, {"formula": "NH4F", "space_group": "P-43m", "share_of_atoms": 0.414, "formation_energy_eV_per_atom": -0.962, "structure_is_from": "our own calculations"}, {"formula": "CH4", "space_group": "I-43m", "share_of_atoms": 0.086, "formation_energy_eV_per_atom": -0.258, "structure_is_from": "the Materials Project"}, {"formula": "BN", "space_group": "P6_3/mmc", "share_of_atoms": 0.069, "formation_energy_eV_per_atom": -1.409, "structure_is_from": "the Materials Project"}], "energy_above_that_mixture_meV_per_atom": 216}, "structure": {"cell": {"a": 16.135, "b": 9.997, "c": 7.255, "beta": 110.16}, "sites": [["C", "4a", 0, 0.0269, 0], ["C", "4a", 0.0358, 0.0976, 0.5804], ["C", "4a", 0.121, 0.0742, 0.7089], ["C", "4a", 0.1353, 0.0634, 0.2075], ["C", "4a", 0.2168, 0.3781, 0.6262], ["C", "4a", 0.2771, 0.2765, 0.6367], ["C", "4a", 0.3333, 0.2422, 0.1468], ["C", "4a", 0.3521, 0.4626, 0.7754], ["C", "4a", 0.3547, 0.1076, 0.1422], ["C", "4a", 0.3615, 0.3285, 0.7312], ["C", "4a", 0.401, 0.3016, 0.3039], ["C", "4a", 0.4173, 0.4374, 0.3616], ["C", "4a", 0.4347, 0.087, 0.2946], ["H", "4a", 0.0023, 0.1926, 0.5505], ["H", "4a", 0.1457, 0.3788, 0.5673], ["H", "4a", 0.1664, 0.1473, 0.7976], ["H", "4a", 0.1926, 0.1218, 0.2876], ["H", "4a", 0.2337, 0.4238, 0.2215], ["H", "4a", 0.2607, 0.1754, 0.5861], ["H", "4a", 0.2777, 0.293, 0.0433], ["H", "4a", 0.3187, 0.0336, 0.0366], ["H", "4a", 0.4233, 0.2776, 0.7559], ["H", "4a", 0.4742, -0.0026, 0.335], ["B", "4a", 0.0498, 0.2755, 0.0608], ["N", "4a", 0.0633, 0.1238, 0.0831], ["N", "4a", 0.2626, 0.4891, 0.7073], ["N", "4a", 0.4624, 0.203, 0.3912], ["F", "4a", 0.0463, 0.3312, 0.2358], ["F", "4a", 0.1198, 0.3361, 0.0195]], "relaxed_in": "r²SCAN+rVV10", "before_relaxation": {"source": "a measured one from the Crystallography Open Database", "space_group": "Cc", "cell": {"a": 16.361, "b": 10.108, "c": 7.399, "beta": 110.88}, "sites": [["C", "4a", 0, 0.0265, 0], ["C", "4a", 0.0354, 0.0943, 0.5797], ["C", "4a", 0.1198, 0.0714, 0.7059], ["C", "4a", 0.1338, 0.0644, 0.2063], ["C", "4a", 0.2202, 0.375, 0.623], ["C", "4a", 0.2808, 0.2775, 0.6346], ["C", "4a", 0.3347, 0.245, 0.1439], ["C", "4a", 0.3534, 0.4636, 0.7734], ["C", "4a", 0.3551, 0.1127, 0.1367], ["C", "4a", 0.3642, 0.3318, 0.7281], ["C", "4a", 0.4013, 0.304, 0.3016], ["C", "4a", 0.4181, 0.4371, 0.3588], ["C", "4a", 0.4343, 0.0911, 0.2886], ["H", "4a", 0.0068, 0.1776, 0.5524], ["H", "4a", 0.1585, 0.3657, 0.5666], ["H", "4a", 0.1605, 0.136, 0.7783], ["H", "4a", 0.1861, 0.1081, 0.2827], ["H", "4a", 0.2389, 0.4375, 0.2158], ["H", "4a", 0.2684, 0.1895, 0.5877], ["H", "4a", 0.2845, 0.2887, 0.0577], ["H", "4a", 0.3217, 0.0489, 0.046], ["H", "4a", 0.4183, 0.287, 0.7558], ["H", "4a", 0.464, 0.0087, 0.3179], ["B", "4a", 0.0485, 0.2756, 0.0576], ["N", "4a", 0.0631, 0.1241, 0.084], ["N", "4a", 0.2637, 0.4869, 0.7061], ["N", "4a", 0.4625, 0.205, 0.388], ["F", "4a", 0.043, 0.3287, 0.228], ["F", "4a", 0.1181, 0.3349, 0.0244]]}}, "measured": ["Measured at 100 K: a = 16.361 Å, b = 10.108 Å, c = 7.399 Å and β = 110.88° (Umasekhar et al., Dalton transactions, 2015; COD 7036210). The relaxed volume is 3.9% smaller. In the measured cell, the relaxed fractional coordinates put every atom but H within 0.08 Å of its measured place, and every H within 0.25 Å. A measured place of H is often rough, above all where it was found with X-rays, which hardly see H and put it too near the atom that it is bonded to."], "notes_on_the_results": {"notes": ["DFT reaches this structure both by itself and after a learned potential has taken the relaxation's first steps. No distortion of lower symmetry was looked for, except any that an order of spins or orbitals brings, so the crystal may be unstable against one.", "The strongest bonds, judged by their lengths, form separate C₁₃H₁₀BN₃F₂ groups, and the shortest contact between those is H–F at 2.11 Å. Between atoms other than H it is N–F at 2.84 Å.", "The NH₄F in the mixture lies 11 meV per atom below a measured form, which is in space group P6_3mc (COD 2107259).", "No moments survive from a start with parallel spins.", "The band gap is indirect, from a point near k = (0.3, 0.03, 0.37) to a point near k = (0, 0.55, 0). The least direct gap lies at a point near k = (0, 0.58, 0). Here k is in the reciprocal axes of the conventional cell.", "In our tests on crystals of molecules, so narrow a gap in r²SCAN+rVV10 was typically 25 to 40% narrower than HSE06's, which may itself be too narrow."]}, "run_times": {"relaxation_and_ground_state": ["The learned potential PET-MAD, first guess at the structure, which DFT may not use (58 atoms): 30 s on 4 vCPUs (Intel Xeon).", "r²SCAN+rVV10 single point, 2 runs (58 atoms, 24 k-points, spin-polarised): 20 to 23 s each on 16 vCPUs.", "r²SCAN+rVV10 relaxation, 5 runs (58 atoms): from 8 s (24 k-points, 2 steps) to 22 s (24 k-points, 11 steps) on 16 vCPUs (AMD EPYC), summing to 83 s.", "r²SCAN+rVV10 single point with band energies, 3 runs (58 atoms, 24 k-points): from 20 s (bands at 17 k-points) to 35 s (bands at 72 k-points) on 16 vCPUs, summing to 77 s.", "Together these used 56 vCPU-minutes."]}}